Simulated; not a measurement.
{"formula": "BaSr2WO6", "space_group": "P2_1/c", "property": "orbital make-up of the electronic states", "method": {"name": "r²SCAN, with Löwdin's projections of the states", "program": "our DFT code", "known_error": "In our tests on 61 crystals, our DFT code and VASP agreed within 0.05 eV on a centre and 1 point on a share nine times in ten, but another choice of orbitals often changes a share by 10 to 60% of itself, and typically moves a centre by 0.1 eV, or by 0.3 for an early metal's d and 0.7 for a metal's p."}, "notes": ["Our DFT code projects the states on free atoms' orbitals, made orthogonal by Löwdin's method, and our own script averages over energy, so counts and shares are approximate.", "A shell's centre is the mean energy of the middle 80% of its filled states, over all its element's atoms, and its marks are the means around their 10% and 90% points. Its count includes its share of the bonds, so a formally empty shell has one too.", "What a shell has below the lowest energy that is counted, as in the 2s bands of N, O and F, is left out, so its count can be short.", "Energies are from the valence-band top, and states are counted down to −12 eV, or −17 for Ba 5p. A shell may have gaps between its marks, so its centre is a mean and needn't be a level. Weight in a distant band can pull a mark far out, and the centre too.", "The shares of the highest filled and the lowest empty state are means over any states that are degenerate with them. Those within 0.3 eV can differ, since a flatter band nearby can outweigh that state.", "The rest of the states lies in shells that aren't named, such as most elements' outer s, or in no orbital, as between the atoms. Most metals' empty p shells aren't projected on, so their neighbours' counts and shares take in part of that weight.", "The empty d shells of Ba and Sr are projected on for the shares, and not for the counts.", "The d shells of Ba and Sr are wide enough to take in part of the neighbours' states, so their weight in the filled states can be too high.", "These states are calculated without spin–orbit coupling, which would split Ba 5p and W 5d.", "The remaining notes are on the crystal's structure and ground state.", "In a wide-gap oxide of Ti, V, Nb, Ta, Mo or W, the gap in r²SCAN is typically 0 to 15% below the measured edge of absorption, by our tests."], "values": {"filled_shells": {"Ba 5p": {"electrons_per_atom": 5.8, "centre_eV": -10.68, "lower_mark_eV": -10.8, "upper_mark_eV": -9.2}, "W 5d": {"electrons_per_atom": 3.0, "centre_eV": -3.82, "lower_mark_eV": -4.2, "upper_mark_eV": -3.5}, "O 2p": {"electrons_per_atom": 5.1, "centre_eV": -1.8, "lower_mark_eV": -3.9, "upper_mark_eV": -0.4}}, "shares_within_0.3_eV_of_the_valence_band_top_percent": {"O 2p": 95, "Sr 4d": 2, "Ba 5d": 1, "the rest": 2}, "shares_within_0.3_eV_of_the_conduction_band_bottom_percent": {"W 5d": 60, "O 2p": 15, "Ba 5d": 14, "Sr 4d": 6, "the rest": 5}, "shares_of_the_highest_filled_state_percent": {"O 2p": 96, "Sr 4d": 1, "the rest": 3}, "shares_of_the_lowest_empty_state_percent": {"W 5d": 60, "Ba 5d": 19, "O 2p": 10, "Sr 4d": 6, "the rest": 5}}, "structure": {"cell": {"a": 5.848, "b": 6.309, "c": 10.252, "beta": 123.88}, "sites": [["Ba", "2a", 0, 0, 0], ["Sr", "4e", 0.2207, 0.0464, 0.733], ["W", "2d", 0.5, 0, 0.5], ["O", "4e", 0.1896, 0.1566, 0.4663], ["O", "4e", 0.262, 0.7477, 0.909], ["O", "4e", 0.4103, 0.0842, 0.295]], "relaxed_in": "r²SCAN", "starting_structure": "a calculated one from the Alexandria database"}, "ground_state": {"method": "r²SCAN", "program": "our DFT code", "energy_above_hull_meV_per_atom": 77, "magnetic_order": "none"}, "notes_on_the_results": {"notes": ["The highest energy at which Ba 5p holds most of the states is −10.50 eV, and the next band begins 6.05 eV above that."]}, "run_times": {"this_property": ["Our DFT code, r²SCAN single point with density of states, 2 runs (20 atoms, 60 k-points, 630-point k-mesh for the density of states): 45 to 68 s each on 16 vCPUs.", "Of these, the runs added for the analysis of the shells (methods run: r²SCAN) used 12 vCPU-minutes.", "Of these, the runs added for the analysis of the band edges (methods run: r²SCAN) used 18 vCPU-minutes.", "A calculation may also rest on runs that weren't added for it."]}}